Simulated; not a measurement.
{"formula": "Hf2Pd2Ge", "space_group": "P4/mbm", "property": "relaxed structure and formation energy", "method": {"name": "r²SCAN", "program": "dft", "known_error": "On alloys and other crystals with few anions or none in our tests, it missed measured formation enthalpies by 0.05 eV per atom and volumes by 1.5% on average. Its competing phases and elements may have used any of our builds. Put on one zero, their energies agreed within 0.13 meV per atom in nine of ten, but about one magnetic run in fifty ended in another state."}, "notes": ["A learned potential took the relaxation's first steps, and DFT finished it. No distortion of lower symmetry was looked for, except any that an order of spins or orbitals brings, so the crystal may be unstable against one.", "The values with spin–orbit coupling rest on a further run, with no atom moved. All the others leave it out.", "The hull is built from a list of measured and predicted phases of these elements, in the same method. Most of those were relaxed by a learned potential and then loosely by DFT, which in a few left the potential's cell as it was.", "In our tests the cohesive energies of 22 transition metals missed by 0.4 eV per atom on average, and a compound carries its elements' errors in proportion.", "The states at the Fermi level are averaged over about 0.1 eV.", "The formation energy is relative to hcp Hf, fcc Pd (ferromagnetic in r²SCAN, unlike the real metal; the moments lower that metal by about 10 meV per Pd atom) and diamond Ge.", "Our list of phases has no other structure of this formula, so none was compared."], "structure": {"cell": {"a": 7.202, "c": 3.48}, "sites": [["Hf", "4g", 0.1709, 0.6709, 0], ["Pd", "4h", 0.3691, 0.8691, 0.5], ["Ge", "2b", 0, 0, 0.5]], "relaxed_in": "r²SCAN", "before_relaxation": {"source": "a guess, made by putting other elements into a known structure and scaling its cell", "space_group": "P4/mbm", "cell": {"a": 7.238, "c": 3.497}, "sites": [["Hf", "4g", 0.169, 0.669, 0], ["Pd", "4h", 0.374, 0.874, 0.5], ["Ge", "2b", 0, 0, 0.5]]}}, "values": {"formation_energy_eV_per_atom": -0.582, "energy_above_hull_meV_per_atom": 247, "cohesive_energy_eV_per_atom": 5.54, "band_gap_eV": 0.0, "states_at_fermi_level_per_eV_per_atom": 0.34, "unenhanced_sommerfeld_coefficient_mJ_per_K2_per_mol_of_atoms": 0.81, "density_g_per_cm3": 11.82, "volume_Å3_per_atom": 18.05, "magnetic_order": "none", "formation_energy_with_spin_orbit_eV_per_atom": -0.581, "band_gap_with_spin_orbit_eV": 0.0, "states_at_fermi_level_with_spin_orbit_per_eV_per_atom": 0.34, "dimensions_of_bonding": 3, "is_polar": false, "nearest_neighbours_Å": {"Hf–Pd": 2.66, "Pd–Ge": 2.82}, "neighbours": {"Hf": "6 Pd (2 at 2.66 and 4 at 2.80 Å), 4 Ge at 3.19 Å and 3 Hf at 3.48 Å", "Pd": "6 Hf (2 at 2.66 and 4 at 2.80 Å), 1 Pd at 2.67 Å and 2 Ge at 2.82 Å", "Ge": "4 Pd at 2.82 Å and 8 Hf at 3.19 Å"}, "shortest_distances_of_other_pairs_Å": {"Ge–Ge": 3.48}, "lowest_mixture_of_other_formulas": [{"formula": "HfPd3", "space_group": "P6_3/mmc", "share_of_atoms": 0.48, "formation_energy_eV_per_atom": -0.881, "structure_is_from": "the Materials Project"}, {"formula": "Hf3Ge2", "space_group": "P4/mbm", "share_of_atoms": 0.4, "formation_energy_eV_per_atom": -0.759, "structure_is_from": "the Materials Project"}, {"formula": "HfPdGe", "space_group": "Pnma", "share_of_atoms": 0.12, "formation_energy_eV_per_atom": -0.859, "structure_is_by_analogy": true}], "energy_above_that_mixture_meV_per_atom": 247}, "notes_on_the_results": {"notes": ["No lower state came from starting with parallel spins."]}, "run_times": {"relaxation_and_ground_state": ["The learned potential PET-MAD, first guess at the structure, which DFT may not use (10 atoms): 16 s on 4 vCPUs (AMD EPYC).", "r²SCAN single point, 5 runs (10 atoms): from 16 s (72 k-points, spin-polarised) to 38 s (504 k-points) on 4 vCPUs (Intel Xeon), summing to 2.1 min.", "r²SCAN relaxation, 2 runs (10 atoms, 5 steps): 10 s (275 k-points) and 20 s (504 k-points) on 16 vCPUs (Intel Xeon).", "r²SCAN single point with band energies (10 atoms, 252 k-points, bands at 148 k-points): 18 s on 16 vCPUs (Intel Xeon).", "r²SCAN single point with density of states (10 atoms, 108 k-points, 864-point k-mesh for the density of states): 38 s on 4 vCPUs (Intel Xeon).", "r²SCAN+SOC single point with density of states (10 atoms, 108 k-points, 864-point k-mesh for the density of states): 19 s on 16 vCPUs (AMD EPYC).", "Together these used 30 vCPU-minutes."]}}